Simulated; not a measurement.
{"material": "Al(001) on MgTiO₃(10−14) (ilmenite structure)", "family": "metal films on ceramics with which they would react", "design": {"metal": "Al(001)", "substrate": "MgTiO3(10-14)"}, "interface": "Al(001) on MgTiO₃(10−14) (ilmenite structure)", "metal_structure": "fcc", "model": "A clean film on a clean face, at 0 K. It is strained to a common cell with at least six of its atoms to a layer, and never to a smaller one or a multiple of that, even where the two lattices match, so it usually meets the face at many different sites. The work of adhesion is the work to part them, or twice the metal's surface energy if that is less. The contact angle follows from it by the Young–Dupré equation.", "method": "r²SCAN+rVV10 with PAW at 450 eV, in the DFT code. The learned potential PET-MAD searched for the face's reconstruction and the film's placing, and DFT relaxed the lowest that it found, with the ceramic's lower half held and the film's outer layers rigid. There is no dipole correction. Each material's crystal and surface energy, and an insulator's band edges, were calculated once beforehand, and aren't among this design's timed runs.", "check_against_measurements": {"summary": "This method failed its check. On 45 pairs that would react, changes in the work of adhesion were 1.3 J/m² from those of liquid drops, mostly read at second hand, where 0.45 was allowed and predicting none gives 0.94. Under half of the large changes had the right sign. The drops' works were divided by 0.78, for temperature. A real drop lies on the products of its reaction, while this film lies on the unreacted crystal. The angle was not scored, and the height and any barrier are unchecked.", "properties": {}}, "warnings": ["A barrier below about 1 eV may be no barrier at all, since r²SCAN's Fermi level stops near its own conduction edge, which lies up to 0.8 eV below HSE06's.", "There is no Hubbard U, and no spin unless the metal is a magnet, so electrons that pass to the oxide's cations are poorly described."], "work_of_adhesion_J_per_m2": 1.07, "work_to_part_J_per_m2": 1.07, "work_to_part_before_sides_relax_J_per_m2": 2.16, "work_to_part_by_PET_MAD_J_per_m2": 0.8, "given_back_as_sides_relax_J_per_m2": {"film": 0.08, "ceramic": 1.01}, "contact_angle_degrees": 96, "metal_surface_energy_J_per_m2": 1.2, "ceramic_surface_energy_mean_of_both_faces_J_per_m2": 1.35, "first_layer_above_highest_ceramic_atom_angstrom": 1.11, "first_layer_to_nearest_ceramic_atom": {"Al–O": {"least_angstrom": 1.87, "mean_angstrom": 2.21, "film_atoms": 9, "film_atoms_near_the_least": 7, "near_means_within_angstrom": 0.35}, "Al–Mg": {"least_angstrom": 2.9, "mean_angstrom": 3.23, "film_atoms": 9, "film_atoms_near_the_least": 5, "near_means_within_angstrom": 0.35}, "Al–Ti": {"least_angstrom": 2.8, "mean_angstrom": 3.25, "film_atoms": 9, "film_atoms_near_the_least": 5, "near_means_within_angstrom": 0.35}}, "in_the_top_angstrom_of_a_cell_of_the_bare_face": "3 O and 1 Ti", "area_angstrom2": 74.9, "film_principal_strains": [0.0656, -0.0182], "angle_as_laid_between_film_shortest_in_plane_bond_and_face_shortest_repeat_degrees": 36.4, "k_mesh": [3, 3, 1], "electron_barrier_with_HSE06_edges_eV": 0.77, "ceramic_HSE06_gap_on_its_mesh_eV": 5.34, "barrier_range_over_the_middle_atoms_eV": 0.27, "barrier_definition": "The bulk's HSE06 conduction edge, lined up on the electrostatic potential at the slab's middle atoms, less the slab's r²SCAN+rVV10 Fermi level. The range is the span of those atoms' line-ups. That span is between single sites of a thin, relaxed slab, and isn't the mean's error. In 173 test designs the innermost atoms alone moved the mean by at most about 0.25 eV.", "bulk_HSE06_and_r2SCAN_edges_seconds_on_16_CPUs": 20, "crystals": ["MgTiO₃ is indexed in R-3, with a = 5.043 Å, c = 13.833 Å, as DFT relaxed it. It started from the Crystallography Open Database's entry 9003758, which PET-MAD relaxed first."], "structure_relaxed_by_PET_MAD": {"cell_angstrom": [[-3.312, 8.345, 0.0], [-8.978, 0.0, 0.0], [0.0, 0.0, 28.894]], "elements": ["O", "O", "O", "O", "O", "O", "Mg", "Mg", "Ti", "Ti", "Ti", "Ti", "Mg", "Mg", "O", "O", "O", "O", "O", "O", "O", "O", "O", "O", "O", "O", "Mg", "Mg", "Ti", "Ti", "Ti", "Ti", "Mg", "Mg", "O", "O", "O", "O", "O", "O", "O", "O", "O", "O", "O", "O", "Mg", "Mg", "Ti", "Ti", "Ti", "Ti", "Mg", "Mg", "O", "O", "O", "O", "O", "O", "O", "O", "O", "O", "O", "O", "Mg", "Mg", "Ti", "Ti", "Ti", "Ti", "Mg", "Mg", "O", "O", "O", "O", "O", "O", "Al", "Al", "Al", "Al", "Al", "Al", "Al", "Al", "Al", "Al", "Al", "Al", "Al", "Al", "Al", "Al", "Al", "Al", "Al", "Al", "Al", "Al", "Al", "Al", "Al", "Al", "Al", "Al", "Al", "Al", "Al", "Al", "Al", "Al", "Al", "Al"], "positions_angstrom": [[-9.912, 2.451, 5.5], [-7.08, 6.624, 5.5], [-3.63, 3.218, 6.184], [-9.776, 7.39, 6.184], [-7.519, 4.124, 6.15], [-4.686, 8.296, 6.15], [-5.586, 3.898, 6.618], [-11.731, 8.07, 6.618], [-2.428, 1.843, 6.478], [-8.574, 6.015, 6.478], [-8.815, 3.041, 6.797], [-5.982, 7.214, 6.797], [-2.908, 4.89, 7.056], [-5.741, 0.718, 7.056], [-9.894, 4.713, 7.119], [-3.748, 0.54, 7.119], [-4.874, 5.633, 7.176], [-7.707, 1.461, 7.176], [-1.518, 2.239, 8.0], [-7.664, 6.412, 8.0], [-2.752, 6.767, 8.139], [-5.585, 2.595, 8.139], [-8.263, 3.43, 8.873], [-5.43, 7.602, 8.873], [-3.309, 4.28, 8.94], [-6.142, 0.107, 8.94], [-10.276, 3.95, 9.203], [-7.443, 8.123, 9.203], [-4.438, 6.082, 9.178], [-7.271, 1.909, 9.178], [-4.57, 3.1, 9.631], [-10.715, 7.272, 9.631], [-1.51, 1.04, 9.638], [-7.656, 5.212, 9.638], [-5.668, 4.873, 9.895], [-8.5, 0.7, 9.895], [-9.699, 5.748, 9.95], [-3.553, 1.576, 9.95], [-3.394, 6.539, 10.678], [-6.227, 2.367, 10.678], [-1.357, 2.782, 10.856], [-7.502, 6.955, 10.856], [-4.036, 3.555, 11.626], [-10.165, 7.738, 11.62], [-8.057, 4.453, 11.631], [-1.916, 0.275, 11.642], [-6.072, 4.109, 11.877], [-12.216, 8.276, 11.862], [-3.01, 2.032, 11.906], [-9.145, 6.223, 11.896], [-9.327, 3.285, 12.313], [-6.476, 7.429, 12.332], [-3.379, 5.344, 12.303], [-6.249, 1.206, 12.318], [-10.378, 5.036, 12.664], [-4.251, 0.852, 12.666], [-8.339, 1.712, 12.658], [-5.465, 5.88, 12.731], [-1.992, 2.551, 13.416], [-8.095, 6.694, 13.42], [-3.24, 7.096, 13.564], [-6.183, 2.983, 13.642], [-8.766, 3.723, 14.341], [-5.939, 7.883, 14.36], [-3.711, 4.62, 14.357], [-6.622, 0.474, 14.309], [-1.725, 4.337, 14.643], [-4.673, 0.091, 14.585], [-7.853, 2.103, 14.571], [-4.771, 6.438, 14.564], [-4.993, 3.476, 14.994], [-11.079, 7.576, 15.072], [-2.111, 1.37, 15.011], [-7.932, 5.424, 14.968], [-9.142, 0.854, 15.368], [-5.979, 5.14, 15.536], [-9.946, 6.096, 15.477], [-4.122, 1.826, 15.459], [-3.656, 6.781, 16.198], [-7.152, 2.463, 16.29], [-12.02, 5.614, 17.576], [-12.905, 8.452, 17.178], [-15.749, 7.542, 17.509], [-18.301, 6.56, 17.255], [-14.045, 11.409, 17.479], [-16.594, 10.313, 17.341], [-19.228, 9.296, 17.455], [-14.603, 4.743, 17.414], [-20.374, 11.952, 17.538], [-10.001, 4.776, 19.425], [-11.123, 7.463, 19.413], [-13.798, 6.606, 19.398], [-16.389, 5.658, 19.401], [-12.195, 10.186, 19.394], [-14.805, 9.373, 19.339], [-17.467, 8.434, 19.426], [-15.924, 12.066, 19.468], [-18.536, 11.179, 19.466], [-11.866, 5.636, 21.4], [-12.97, 8.417, 21.4], [-15.595, 7.49, 21.4], [-18.22, 6.563, 21.4], [-14.074, 11.199, 21.4], [-16.699, 10.272, 21.4], [-19.324, 9.344, 21.4], [-14.491, 4.708, 21.4], [-20.428, 12.126, 21.4], [-10.002, 4.708, 23.394], [-11.106, 7.49, 23.394], [-13.73, 6.563, 23.394], [-16.355, 5.636, 23.394], [-12.21, 10.272, 23.394], [-14.834, 9.344, 23.394], [-17.459, 8.417, 23.394], [-15.939, 12.126, 23.394], [-18.563, 11.199, 23.394]]}, "structure_relaxed_by_DFT": {"cell_angstrom": [[-3.312, 8.345, 0.0], [-8.978, 0.0, 0.0], [0.0, 0.0, 28.894]], "elements": ["O", "O", "O", "O", "O", "O", "Mg", "Mg", "Ti", "Ti", "Ti", "Ti", "Mg", "Mg", "O", "O", "O", "O", "O", "O", "O", "O", "O", "O", "O", "O", "Mg", "Mg", "Ti", "Ti", "Ti", "Ti", "Mg", "Mg", "O", "O", "O", "O", "O", "O", "O", "O", "O", "O", "O", "O", "Mg", "Mg", "Ti", "Ti", "Ti", "Ti", "Mg", "Mg", "O", "O", "O", "O", "O", "O", "O", "O", "O", "O", "O", "O", "Mg", "Mg", "Ti", "Ti", "Ti", "Ti", "Mg", "Mg", "O", "O", "O", "O", "O", "O", "Al", "Al", "Al", "Al", "Al", "Al", "Al", "Al", "Al", "Al", "Al", "Al", "Al", "Al", "Al", "Al", "Al", "Al", "Al", "Al", "Al", "Al", "Al", "Al", "Al", "Al", "Al", "Al", "Al", "Al", "Al", "Al", "Al", "Al", "Al", "Al"], "positions_angstrom": [[-9.912, 2.451, 5.5], [-7.08, 6.624, 5.5], [-3.63, 3.218, 6.184], [-9.776, 7.39, 6.184], [-7.519, 4.124, 6.15], [-4.686, 8.296, 6.15], [-5.586, 3.898, 6.618], [-11.731, 8.07, 6.618], [-2.428, 1.843, 6.478], [-8.574, 6.015, 6.478], [-8.815, 3.041, 6.797], [-5.982, 7.214, 6.797], [-2.908, 4.89, 7.056], [-5.741, 0.718, 7.056], [-9.894, 4.713, 7.119], [-3.748, 0.54, 7.119], [-4.874, 5.633, 7.176], [-7.707, 1.461, 7.176], [-1.518, 2.239, 8.0], [-7.664, 6.412, 8.0], [-2.752, 6.767, 8.139], [-5.585, 2.595, 8.139], [-8.263, 3.43, 8.873], [-5.43, 7.602, 8.873], [-3.309, 4.28, 8.94], [-6.142, 0.107, 8.94], [-10.276, 3.95, 9.203], [-7.443, 8.123, 9.203], [-4.438, 6.082, 9.178], [-7.271, 1.909, 9.178], [-4.57, 3.1, 9.631], [-10.715, 7.272, 9.631], [-1.51, 1.04, 9.638], [-7.656, 5.212, 9.638], [-5.668, 4.873, 9.895], [-8.5, 0.7, 9.895], [-9.699, 5.748, 9.95], [-3.553, 1.576, 9.95], [-3.394, 6.539, 10.678], [-6.227, 2.367, 10.678], [-1.357, 2.782, 10.856], [-7.502, 6.955, 10.856], [-4.039, 3.561, 11.609], [-10.166, 7.747, 11.599], [-8.055, 4.454, 11.61], [-1.912, 0.278, 11.614], [-6.077, 4.108, 11.89], [-12.22, 8.278, 11.873], [-3.002, 2.029, 11.916], [-9.126, 6.231, 11.905], [-9.326, 3.289, 12.324], [-6.455, 7.421, 12.348], [-3.377, 5.337, 12.318], [-6.24, 1.201, 12.322], [-10.371, 5.043, 12.666], [-4.252, 0.861, 12.663], [-8.343, 1.712, 12.644], [-5.47, 5.866, 12.721], [-1.991, 2.555, 13.421], [-8.094, 6.697, 13.425], [-3.224, 7.077, 13.526], [-6.173, 2.959, 13.602], [-8.748, 3.741, 14.331], [-5.921, 7.899, 14.318], [-3.687, 4.633, 14.349], [-6.606, 0.486, 14.304], [-1.706, 4.358, 14.641], [-4.656, 0.105, 14.577], [-7.811, 2.132, 14.552], [-4.745, 6.45, 14.577], [-4.983, 3.483, 14.959], [-11.085, 7.58, 15.014], [-2.084, 1.361, 15.009], [-7.926, 5.444, 14.975], [-9.094, 0.847, 15.363], [-5.969, 5.116, 15.539], [-9.934, 6.126, 15.51], [-4.104, 1.835, 15.474], [-3.607, 6.761, 16.217], [-7.156, 2.486, 16.292], [-11.995, 5.6, 17.563], [-12.878, 8.433, 17.156], [-15.726, 7.566, 17.45], [-18.282, 6.604, 17.248], [-14.021, 11.402, 17.478], [-16.577, 10.374, 17.32], [-19.201, 9.314, 17.439], [-14.573, 4.704, 17.407], [-20.383, 11.975, 17.529], [-10.0, 4.785, 19.389], [-11.126, 7.494, 19.338], [-13.796, 6.62, 19.342], [-16.391, 5.676, 19.336], [-12.21, 10.194, 19.342], [-14.821, 9.382, 19.304], [-17.467, 8.423, 19.359], [-15.933, 12.097, 19.422], [-18.527, 11.182, 19.404], [-11.876, 5.644, 21.285], [-12.98, 8.426, 21.285], [-15.604, 7.498, 21.285], [-18.229, 6.571, 21.285], [-14.084, 11.207, 21.285], [-16.708, 10.28, 21.285], [-19.333, 9.353, 21.285], [-14.5, 4.717, 21.285], [-20.437, 12.135, 21.285], [-10.011, 4.717, 23.28], [-11.115, 7.498, 23.28], [-13.74, 6.571, 23.28], [-16.365, 5.644, 23.28], [-12.219, 10.28, 23.28], [-14.844, 9.353, 23.28], [-17.469, 8.426, 23.28], [-15.948, 12.135, 23.28], [-18.573, 11.207, 23.28]]}, "notes_on_the_results": {"warnings": ["The ceramic's top, from which the height is taken, is at its highest O, and 0.26 Å above the bare face's. Of the atoms in its outer 1 Å, 5 of 6 O have risen by 0.13 to 0.26 Å. The rest have kept their heights within 0.1 Å.", "By PET-MAD's energies of known phases, these two would react, by 0.28 eV an atom. This is their contact before any new phase has grown."]}, "run_times": ["search of a film's placings with PET-MAD (116 atoms): 143 s on 16 vCPUs (AMD EPYC).", "r²SCAN+rVV10 relaxation of a slab, 5 runs (36 to 116 atoms): 25 to 1,153 s each on 16 vCPUs (AMD EPYC, Intel Xeon).", "r²SCAN+rVV10 levels of a slab (116 atoms): 44 s on 16 vCPUs (AMD EPYC)."]}